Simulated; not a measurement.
{"film": "amorphous Ga–Zn oxide (Ga:Zn = 1:2)", "defect": "one added H", "method": "Plane-wave PAW DFT in VASP 6.6.1, with the potentials In_d, Ga_d_GW, Zn, O and H, at 450 eV, in a periodic amorphous cell of about 72 metal atoms, made self-consistent at the one k-point (¼, ¼, ¼). Each run begins with a rough one in PBEsol, which in a charged cell gives a BRMIX warning, as it starts from neutral atoms. Every run is a single point at a structure that r²SCAN relaxed in our DFT code, in a cell that a learned potential had quenched. A defect's structure is a minimum from a search about one site. It needn't be the lowest there, nor its charge the stable one. The cell has one defect for about 100 O, and a uniform background cancels any charge. Its O are matched to the perfect film's by the least movement, which also names any vacant site, and a distance from the defect is from the nearest of that site and its H. r²SCAN and LAK are meta-GGAs, and HSE06 is a screened hybrid. A quadrupole coupling, as NMR sees it, is C_Q = eQV_zz/h, where V_zz is the largest principal value in size of the electric field gradient at the nucleus, with the atoms at rest and no spin. η is that tensor's asymmetry, from 0 to 1, and near 1 the sign of C_Q means little. Q is 2.85783 for ²H, −25.58 for ¹⁷O, 772 for ¹¹⁵In, 107 for ⁷¹Ga and 122 for ⁶⁷Zn, in mb (Pyykkö, Mol. Phys. 116, 1328, 2018), the last good to 8%. The cores are frozen, so their polarisation is left out. The atoms described are any H, any hydroxyl's O, the nearest metal to any H on metal and, where electrons are trapped, the nearby metal or pair of metals whose spheres gain most s electrons in r²SCAN. Beside an H, those must also match the metals that hold the electrons in our DFT code. If that leaves no O or no metal, the most changed one is added, which is that within 4 Å whose 1s level the defect moves most, up or down. In, Ga and Zn count as bonded to O within 2.65, 2.35 and 2.5 Å, and to H within 2.45, 2.2 and 2.25, and H to O within 1.3.", "film's_making": "The film is modelled by 7 cubic, periodic and stoichiometric cells of 156 atoms, with no surface and no hydrogen of their own. A learned potential cooled each from a melt, at 30 K/ps from 1,900 to 700 K, at no pressure. Most compositions were cooled more slowly, but those like this one then tend to crystallise. 1 more of this film's cells was dropped for beginning to crystallise. r²SCAN relaxed the cells to zero pressure, though a cube keeps a shear stress of about 1 GPa, and aged them: it put a vacancy (neutral, and +2) or a proton at each O, or a hydride beside each metal atom, relaxed, undid that and relaxed again, and kept any form that was over 0.04 eV lower with no O–O or metal–metal bond. A wider search can still find lower ones. A sputtered or ALD film isn't made so, and its structure may differ.", "known_errors": "Against PySCF's r²SCAN with all electrons in 11 small molecules, the gradients at In, Ga and Zn were on average 10 to 12% too small with the usual potentials, and 2 to 4% with semicore ones, which free the next s and p shells. With either they were about 4% too small at O, and 3% too large at H. In four cells of amorphous InGaZnO₄, semicore potentials raised In's by 10%, Ga's by 9% and Zn's by 4%. No value here is corrected for that. In five defects' cells with the usual potentials, a cutoff of 600 eV or four k-points moved an element's in r²SCAN by under 1% on average. No larger cell was tried, and no second code has repeated a film.", "lab_check": "Against seven measured couplings of Zn, Ga and O in crystalline oxides and hydroxides, r²SCAN's median miss was 20%, which misses our bar of 15%, LAK's 20% and HSE06's 18%. r²SCAN's were 20 to 26% too small at three Ga, 43% at the one Zn, and up to 17% too large at three O. With semicore potentials, which we tried afterwards, its median miss was 18%. We found none at In or H, or in a film.", "series": "Quadrupole couplings: added H atoms in amorphous Ga–Zn oxide (Ga:Zn = 1:2)", "cell": {"name": "cell 7, site 140", "atoms_with_no_defect": "Ga24 Zn48 O84", "side_Å": 12.62, "film's_density_g/cm³": 5.14}, "charge": "−1", "hydrogen_is": "H on metal", "atoms_within_4_Å_of_the_defect_or_described_below,_by_their_numbers_in_this_cell,_xyz_in_Å": "H 156: 0.00 0.00 0.00; Ga 13: 1.37 0.80 -0.49; Zn 24: -0.70 0.05 1.52; O 79: 2.10 0.49 1.39; O 112: 1.60 -0.29 -2.02; O 140: -0.78 -2.40 -0.72; Ga 9: -2.23 -1.34 -0.42; O 105: -2.34 0.22 -1.42; O 109: -1.61 1.77 1.42; O 151: 0.78 2.44 -1.17; Zn 71: 0.45 -1.87 -2.14; O 82: -2.40 -1.02 1.38; O 143: 0.06 -0.71 3.10; Zn 43: -2.76 1.71 -0.23; Zn 28: 2.84 -1.31 1.22; Zn 25: -0.01 -3.55 0.56; O 115: 1.78 -2.88 1.30; O 132: 3.26 1.55 -0.66; Zn 33: 1.43 0.69 3.32; Ga 18: -0.38 3.82 -0.84; Zn 45: 0.73 -2.51 2.99", "about_this_form": ["This form came from a search for H on metal, which usually isn't the lowest at this charge: in r²SCAN a hydroxyl beside a metal–metal bond is often lower."], "nuclei": [{"nucleus": "²H of atom 156", "is": "an H on metal", "neighbours_(and_how_many_O_each_metal_has)": "Ga at 1.66 Å (4 O), Zn at 1.68 Å (3 O); nearest O at 2.56 and 2.59 Å", "C_Q_MHz": {"r²SCAN": 0.075, "LAK": 0.077, "HSE06": 0.078}, "η": {"r²SCAN": 0.38, "LAK": 0.39, "HSE06": 0.38}}, {"nucleus": "¹⁷O of atom 79", "is": "the most changed O within 4 Å", "neighbours_(and_how_many_O_each_metal_has)": "Zn at 1.95 Å (4 O), Zn at 2.00 Å (4 O), Ga at 2.04 Å (4 O), Zn at 2.05 Å (4 O)", "from_the_defect_Å": 2.57, "in_the_perfect_film": "Ga at 1.81 Å (4 O), Zn at 1.92 Å (4 O), Zn at 1.93 Å (4 O)", "moved_from_there_Å": 1.13, "in_the_perfect_film_in_r²SCAN": {"C_Q_MHz": 4.91, "η": 0.29}, "C_Q_MHz": {"r²SCAN": 2.87, "LAK": 2.81, "HSE06": 2.9}, "η": {"r²SCAN": 0.36, "LAK": 0.35, "HSE06": 0.4}}, {"nucleus": "⁷¹Ga of atom 13", "is": "the nearest metal to an H on metal", "neighbours": "O at 1.87, 1.90, 2.04 and 2.04 Å; H at 1.66 Å; nearest metal Zn at 2.96 Å", "from_the_defect_Å": 1.66, "in_the_perfect_film": "O at 1.81, 1.81, 1.87 and 1.88 Å; nearest metal Ga at 3.04 Å", "moved_from_there_Å": 0.35, "in_the_perfect_film_in_r²SCAN": {"C_Q_MHz": -14.3, "η": 0.37}, "C_Q_MHz": {"r²SCAN": -7.1, "LAK": -7.3, "HSE06": -7.2}, "η": {"r²SCAN": 0.6, "LAK": 0.58, "HSE06": 0.65}}], "other_atoms_within_4_Å": {"columns": "the atom (and its neighbours), its distance from the defect in Å, C_Q in MHz in the perfect film in r²SCAN, the same here in r²SCAN, LAK and HSE06, and η here in r²SCAN", "rows": ["Zn 24 (3 O and 1 H, was 4 O) 1.68 27.1 -18.8 -18.9 -19.3 0.32", "O 112 (GaZn2) 2.59 4.98 5.01 4.73 5.15 0.15", "O 140 (GaZn2) 2.62 5.05 5.22 4.89 5.34 0.49", "Ga 9 (4 O) 2.63 8.9 10.4 10.5 11.0 0.71", "O 105 (GaZn2) 2.75 5.27 5.98 5.54 6.15 0.41", "O 109 (GaZn3, was GaZn2) 2.78 3.84 3.72 3.51 3.84 0.86", "O 151 (Ga2Zn) 2.82 -4.81 4.86 4.52 5.05 0.92", "Zn 71 (4 O) 2.87 -14.4 -13.0 -13.2 -13.5 0.48", "O 82 (GaZn2) 2.95 2.39 2.59 2.38 2.73 0.52", "O 143 (Zn4) 3.18 1.87 -1.35 -1.30 -1.40 0.62", "Zn 43 (4 O) 3.26 -13.7 -11.5 -11.7 -12.1 0.97", "Zn 28 (4 O) 3.36 17.8 14.8 15.1 15.4 0.73", "Zn 25 (4 O) 3.60 -19.3 -19.9 -20.1 -21.0 0.81", "O 115 (Zn4) 3.62 -2.35 -2.46 -2.34 -2.55 0.82", "O 132 (Ga2Zn2, was Ga2Zn) 3.67 5.25 -2.69 -2.56 -2.80 0.57", "Zn 33 (4 O, was 3 O) 3.68 51.0 13.9 14.2 14.4 0.46", "Ga 18 (4 O) 3.93 11.6 18.1 18.1 18.7 0.71", "Zn 45 (4 O) 3.97 20.8 19.1 19.5 19.3 0.83"]}, "run_times": ["r²SCAN ground state, with core levels and field gradients, in VASP, 2 runs (156 to 157 atoms): 470 to 525 s each on 16 vCPUs (AMD EPYC).", "LAK ground state, with core levels and field gradients, in VASP (157 atoms): 478 s on 16 vCPUs (Intel Xeon).", "HSE06 ground state, with core levels and field gradients, in VASP (157 atoms): 2,464 s on 16 vCPUs (AMD EPYC)."]}